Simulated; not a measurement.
{"formula": "La2Mg6Zn3", "space_group": "P-62m", "property": "relaxed structure and formation energy", "method": {"name": "r²SCAN", "program": "dft", "known_error": "On alloys and other crystals with few anions or none in our tests, it missed measured formation enthalpies by 0.05 eV per atom and volumes by 1.5% on average. Its competing phases and elements may have used any of our builds. Put on one zero, their energies agreed within 0.13 meV per atom in nine of ten, but about one magnetic run in fifty ended in another state."}, "notes": ["A learned potential took the relaxation's first steps, and DFT finished it. No distortion of lower symmetry was looked for, except any that an order of spins or orbitals brings, so the crystal may be unstable against one.", "The hull is built from a list of measured and predicted phases of these elements, in the same method. Most of those were relaxed by a learned potential and then loosely by DFT, which in a few left the potential's cell as it was.", "The states at the Fermi level are averaged over about 0.1 eV.", "A label such as Mg1 counts that element's sites, in the structure's order.", "The formation energy is relative to double hcp La, hcp Mg and hcp Zn.", "Our list of phases has no other structure of this formula, so none was compared."], "values": {"formation_energy_eV_per_atom": -0.136, "energy_above_hull_meV_per_atom": 91, "cohesive_energy_eV_per_atom": 2.18, "band_gap_eV": 0.0, "states_at_fermi_level_per_eV_per_atom": 0.56, "unenhanced_sommerfeld_coefficient_mJ_per_K2_per_mol_of_atoms": 1.33, "density_g_per_cm3": 3.85, "volume_Å3_per_atom": 24.32, "magnetic_order": "none", "dimensions_of_bonding": 3, "is_polar": false, "nearest_neighbours_Å": {"Mg–Zn": 2.64, "La–Zn": 3.38}, "neighbours": {"La": "6 Zn at 3.38 Å and 9 Mg (3 at 3.56 and 6 at 3.68 Å)", "Mg1": "2 Zn at 2.64 Å (104° apart), 6 Mg (2 at 3.02 and 4 at 3.08 Å) and 2 La at 3.56 Å", "Mg2": "3 Zn (1 at 2.67 and 2 at 3.04 Å), 4 Mg at 3.08 Å and 4 La at 3.68 Å", "Zn": "5 Mg (2 at 2.64, 1 at 2.67 and 2 at 3.04 Å) and 4 La at 3.38 Å"}, "lowest_mixture_of_other_formulas": [{"formula": "LaMgZn2", "space_group": "Fm-3m", "share_of_atoms": 0.533, "formation_energy_eV_per_atom": -0.341, "structure_is_from": "the Materials Project"}, {"formula": "La2Mg17", "space_group": "P6_3/mmc", "share_of_atoms": 0.447, "formation_energy_eV_per_atom": -0.093, "structure_is_from": "the Materials Project"}, {"formula": "LaMg8Zn4", "space_group": "I4/mmm", "share_of_atoms": 0.02, "formation_energy_eV_per_atom": -0.171, "structure_is_from": "Alexandria"}], "energy_above_that_mixture_meV_per_atom": 91}, "structure": {"cell": {"a": 8.601, "c": 4.176}, "sites": [["La", "2c", "1/3", "2/3", 0], ["Mg", "3f", 0.2029, 0, 0], ["Mg", "3g", 0.702, 0, 0.5], ["Zn", "3g", 0.3911, 0, 0.5]], "relaxed_in": "r²SCAN", "before_relaxation": {"source": "a calculated one from the Alexandria database", "space_group": "P-62m", "cell": {"a": 8.433, "c": 4.384}, "sites": [["La", "2c", "1/3", "2/3", 0], ["Mg", "3f", 0.2064, 0, 0], ["Mg", "3g", 0.71, 0, 0.5], ["Zn", "3g", 0.3916, 0, 0.5]]}}, "notes_on_the_results": {"notes": ["No lower state came from starting with parallel or opposed spins."]}, "run_times": {"relaxation_and_ground_state": ["The learned potential PET-MAD, first guess at the structure, which DFT may not use (11 atoms): 13 s on 4 vCPUs (AMD EPYC).", "r²SCAN single point, 8 runs (11 atoms): from 10 s (144 k-points, light settings) to 32 s (54 k-points, spin-polarised) on 4 vCPUs (AMD EPYC), summing to 2.9 min.", "r²SCAN single point, 3 runs (22 atoms, spin-polarised, light settings): from 10 s (80 k-points) to 21 s (72 k-points) on 16 vCPUs (AMD EPYC), summing to 42 s.", "r²SCAN relaxation (11 atoms, 225 k-points, 6 steps): 16 s on 16 vCPUs (AMD EPYC).", "r²SCAN single point with band energies (11 atoms, 250 k-points, bands at 98 k-points): 17 s on 16 vCPUs (AMD EPYC).", "Together these used 33 vCPU-minutes."]}}